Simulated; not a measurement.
{"formula": "BaIn3Ge2", "space_group": "C2/m", "property": "Bader charges", "method": {"name": "r²SCAN, with Bader's analysis of the density", "program": "our DFT code", "known_error": "In our tests on over 100 crystals, our DFT code's and VASP's mean charges of an element differed by 0.01 e in the median, and by about 0.3 e at most, in perchlorates, where our DFT code's match a calculation with all the electrons."}, "notes": ["Sites are numbered by element in the order of the structure's list, and are given only where an element's atoms differ by 0.05 e or more.", "A Bader charge is not an oxidation state: in a salt it's usually smaller, and in an alloy it also counts how the atoms share the space.", "Our own script averages the atoms' charges, and gives any maximum of the density on a bond between two like atoms of a non-metal or metalloid to those atoms.", "Electrons between the atoms, as in an electride, count as an atom's unless the density has a maximum there."], "structure": {"cell": {"a": 17.766, "b": 4.361, "c": 9.579, "beta": 117.08}, "sites": [["Ba", "4i", 0.1177, 0, 0.1355], ["In", "4i", 0.0454, 0, 0.6639], ["In", "4i", 0.3109, 0, 0.1244], ["In", "4i", 0.3438, 0, 0.5347], ["Ge", "4i", 0.2119, 0, 0.6669], ["Ge", "4i", 0.4844, 0, 0.1933]], "relaxed_in": "r²SCAN", "starting_structure": "a calculated one from the Alexandria database"}, "values": {"mean_charges_e": {"Ba": 1.24, "In": 0.17, "Ge": -0.88}, "charges_of_unlike_sites_e": {"In1": 0.22, "In2": 0.08, "In3": 0.22, "Ge1": -0.8, "Ge2": -0.95}, "mean_basin_volumes_Å3": {"Ba": 28.1, "In": 26.5, "Ge": 28.8}}, "ground_state": {"method": "r²SCAN", "program": "our DFT code", "energy_above_hull_meV_per_atom": 118, "magnetic_order": "none"}, "run_times": {"this_property": ["Our DFT code, r²SCAN single point with Bader charges (12 atoms, 288 k-points): 36 s on 16 vCPUs (Intel Xeon)."]}}